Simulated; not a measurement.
{"series": "N on O's site in different crystals, at a charge of +1, as a scatterer of heat", "what_changes": "the host, in order of its own conductivity", "about": "These values are gathered from the members' own records, and the series may have further members that aren't given here. A pair of members is compared in the methods that have both. The methods disagree on it if two put it in opposite orders, each by more than any stated margin, and it's otherwise too close to tell if one is within that margin. Signs are counted likewise. A percentage is null where the mean size is within the margin. Agreement between methods doesn't show that they're right.", "quantities": [{"quantity": "the thermal resistivity that 1e20 defects per cm³ add at 300 K, in m K/kW", "methods_and_checks": ["Each value is from VASP's force constants in that method, our T-matrix for one defect, and phono3py's Boltzmann equation, with our own sum over the three lowest branches. HSE06 and PBEsol take part of their force constants from r²SCAN, so the three aren't independent. Scattering by free carriers is left out, and for dopants that give them the measured added resistivity is typically four times r²SCAN's. For other impurities r²SCAN's is typically off by a factor of 1.6, either way. Both missed our pass mark of 1.5. Defects nearly always lower the conductivity, so the tally of signs says little here."], "members": [{"member": "β-Ga2O3", "note": "It's at 4i (0.4963, 0, 0.7561). In r²SCAN the guest has moved 0.6 Å off the site of the O that it replaces, so it isn't a plain substitution.", "r²SCAN": 6.08, "HSE06": 6.02, "PBEsol": 6.78}, {"member": "ZnO", "r²SCAN": 9.35, "HSE06": 23.4, "PBEsol": 8.26}, {"member": "MgO", "r²SCAN": 6.65, "HSE06": 6.39, "PBEsol": 10.6}], "agreement": {"all methods": {"on_each_member's_sign": {"agree": 3, "disagree": 0}, "on_each_pair's_order": {"agree": 2, "disagree": 1}}, "HSE06 against r²SCAN": {"on_each_member's_sign": {"agree": 3, "disagree": 0}, "on_each_pair's_order": {"agree": 3, "disagree": 0}, "mean_difference": 4.58, "mean_absolute_difference_as_percent_of_the_mean_size": 65.1, "mean_absolute_difference_in_changes_between_members_as_percent_of_their_mean_size": 437.6}, "PBEsol against r²SCAN": {"on_each_member's_sign": {"agree": 3, "disagree": 0}, "on_each_pair's_order": {"agree": 2, "disagree": 1}, "mean_difference": 1.19, "mean_absolute_difference_as_percent_of_the_mean_size": 26.0, "mean_absolute_difference_in_changes_between_members_as_percent_of_their_mean_size": 154.1}}}, {"quantity": "the fall in the conductivity, as a mean over directions, at 300 K with 1e20 defects per cm³, in per cent", "methods_and_checks": ["Each value is from VASP's force constants in that method, our T-matrix for one defect, and phono3py's Boltzmann equation, with our own sum over the three lowest branches. HSE06 and PBEsol take part of their force constants from r²SCAN, so the three aren't independent. Scattering by free carriers is left out, and for dopants that give them the measured added resistivity is typically four times r²SCAN's. For other impurities r²SCAN's is typically off by a factor of 1.6, either way. Both missed our pass mark of 1.5. Defects nearly always lower the conductivity, so the tally of signs says little here."], "members": [{"member": "β-Ga2O3", "note": "It's at 4i (0.4963, 0, 0.7561). In r²SCAN the guest has moved 0.6 Å off the site of the O that it replaces, so it isn't a plain substitution.", "r²SCAN": 10.4, "HSE06": 9.0, "PBEsol": 10.4}, {"member": "ZnO", "r²SCAN": 29.9, "HSE06": 54.7, "PBEsol": 26.6}, {"member": "MgO", "r²SCAN": 25.1, "HSE06": 24.7, "PBEsol": 35.0}], "agreement": {"margin": 1.0, "all methods": {"on_each_member's_sign": {"agree": 3, "disagree": 0}, "on_each_pair's_order": {"agree": 2, "disagree": 1}}, "HSE06 against r²SCAN": {"on_each_member's_sign": {"agree": 3, "disagree": 0}, "on_each_pair's_order": {"agree": 3, "disagree": 0}, "mean_difference": 7.67, "mean_absolute_difference_as_percent_of_the_mean_size": 40.7, "mean_absolute_difference_in_changes_between_members_as_percent_of_their_mean_size": 134.4}, "PBEsol against r²SCAN": {"on_each_member's_sign": {"agree": 3, "disagree": 0}, "on_each_pair's_order": {"agree": 2, "disagree": 1}, "mean_difference": 2.2, "mean_absolute_difference_as_percent_of_the_mean_size": 20.2, "mean_absolute_difference_in_changes_between_members_as_percent_of_their_mean_size": 67.7}}}, {"quantity": "the guest's mean stiffness against being moved alone, as a change in per cent from that of the atom that it replaces", "methods_and_checks": ["Each value is from VASP's force constants in that method, our T-matrix for one defect, and phono3py's Boltzmann equation, with our own sum over the three lowest branches. HSE06 and PBEsol take part of their force constants from r²SCAN, so the three aren't independent. Scattering by free carriers is left out, and for dopants that give them the measured added resistivity is typically four times r²SCAN's. For other impurities r²SCAN's is typically off by a factor of 1.6, either way. Both missed our pass mark of 1.5."], "members": [{"member": "β-Ga2O3", "note": "It's at 4i (0.4963, 0, 0.7561). In r²SCAN the guest has moved 0.6 Å off the site of the O that it replaces, so it isn't a plain substitution.", "r²SCAN": 12.0, "HSE06": 23.0, "PBEsol": 20.0}, {"member": "ZnO", "r²SCAN": -17.0, "HSE06": -54.0, "PBEsol": 4.0}, {"member": "MgO", "r²SCAN": -32.0, "HSE06": -35.0, "PBEsol": -22.0}], "agreement": {"margin": 2.0, "all methods": {"on_each_member's_sign": {"agree": 2, "disagree": 1}, "on_each_pair's_order": {"agree": 2, "disagree": 1}}, "HSE06 against r²SCAN": {"on_each_member's_sign": {"agree": 3, "disagree": 0}, "on_each_pair's_order": {"agree": 2, "disagree": 1}, "mean_difference": -9.67, "mean_absolute_difference_as_percent_of_the_mean_size": 83.6, "mean_absolute_difference_in_changes_between_members_as_percent_of_their_mean_size": 109.1}, "PBEsol against r²SCAN": {"on_each_member's_sign": {"agree": 2, "disagree": 1}, "on_each_pair's_order": {"agree": 3, "disagree": 0}, "mean_difference": 13.0, "mean_absolute_difference_as_percent_of_the_mean_size": 63.9, "mean_absolute_difference_in_changes_between_members_as_percent_of_their_mean_size": 29.5}}}]}